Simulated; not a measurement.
{"formula": "Co2RhSn3", "space_group": "Cmmm", "property": "magnetic ground state among collinear orders", "method": {"name": "r²SCAN", "program": "our DFT code", "known_error": "On metals of V to Ni other than oxides and halides in our tests, it told rightly whether a magnet has a net moment or is an antiferromagnet in 82 of 96, made strong magnets' net moments 14% too large on average, and gave moments to 13 of 22 that have no magnetic order. Its competing phases and elements may have used any of our builds. Put on one zero, their energies agreed within 0.13 meV per atom in nine of ten, but about one magnetic run in fifty ended in another state."}, "notes": ["The moments are spins alone, and a site's is that within a sphere whose radius is about 0.4 of its atom's shortest bond.", "A label such as Sn1 counts that element's sites, in the structure's order.", "The values with spin–orbit coupling rest on a further run, with no atom moved and the spins started along c. All the others leave it out.", "r²SCAN puts the magnetic metals Cr, Fe and Co too low in energy beside many of their compounds, so one that has been made can seem unstable, most of all where that element is among its competing phases. r²SCAN puts grey tin, the reference for Sn, about 0.1 eV per atom too far below white tin, the metal (against the real difference in Mehl et al., arXiv:2010.07168). So a metal's formation energy can be about 0.1 eV too high for each Sn atom, as our fit to measured intermetallics also finds, with a wide scatter. That changes its energy above the hull only where elemental Sn is a competing phase.", "Plain r²SCAN's moments in the antiferromagnetic metals that we tested were about right where the measured ones are large, but 1 to 2 μB too high where those are about 2 μB or less. Plain r²SCAN also gives moments, small or large, to many metals that have no magnetic order."], "caution": "Some of these results are doubtful; see the notes after them.", "values": {"magnetic_order": "antiferromagnetic", "kind_of_order_is_decided_in_this_method": true, "net_moment_μB_per_formula_unit": 0.0, "site_moments_μB": {"Co": [1.25, -1.25], "Rh": [0.21, -0.21, 0.0], "Sn1": [0.04, -0.04, 0.0]}, "with_spin_orbit": {"sizes_of_spin_moments_μB": {"Co": 1.25, "Rh": {"from": 0.0, "to": 0.2}}}, "without_it_on_the_same_k_points": {"sizes_of_spin_moments_μB": {"Co": 1.25, "Rh": {"from": 0.0, "to": 0.2}}}, "list_of_orders": [{"order": "the ground state's order (spins opposed in none of the Co–Co pairs at 2.65 Å, all at 4.31 Å, half at 4.73 Å and none at 5.30 Å)", "energy_meV_per_magnetic_atom": -73}, {"order": "spins opposed in none of the Co–Co pairs at 2.65 Å, all at 4.31 Å, none at 4.73 Å and none at 5.30 Å", "energy_meV_per_magnetic_atom": -59}, {"order": "spins opposed in none of the Co–Co pairs at 2.65 Å, all at 4.31 Å, all at 4.73 Å and none at 5.30 Å", "energy_meV_per_magnetic_atom": -57}, {"order": "spins opposed in all of the Co–Co pairs at 2.65 Å, all at 4.31 Å, all at 4.73 Å and none at 5.30 Å (0.9 μB on Co)", "energy_meV_per_magnetic_atom": -37}, {"order": "parallel spins", "energy_meV_per_magnetic_atom": 0}]}, "structure": {"cell": {"a": 5.3, "b": 9.464, "c": 4.314}, "sites": [["Co", "4e", 0.25, 0.25, 0], ["Rh", "2a", 0, 0, 0], ["Sn", "2b", 0.5, 0, 0], ["Sn", "4j", 0, 0.1718, 0.5]], "relaxed_in": "r²SCAN", "starting_structure": "a calculated one, made by putting other elements into a structure from the Materials Project or the Crystallography Open Database and relaxing it with the learned potential PET-OMat"}, "ground_state": {"method": "r²SCAN", "program": "our DFT code", "energy_above_hull_meV_per_atom": 87}, "repeats": [{"of": "relaxation and ground state", "report": ["VASP relaxed Co₂RhSn₃ again in r²SCAN, from our DFT code's structure but with its own starting spins, with VASP's own PAW files and energies of the elements. Our DFT code's values are in brackets.", "It has space group Cmmm, with a = 5.299 Å (5.300 Å), b = 9.481 Å (9.464 Å), c = 4.302 Å (4.314 Å), and no atom shifted by more than 0.004 Å within the cell.", "Formation energy: −0.109 eV per atom (−0.117).", "Volume: 18.01 Å³ per atom (18.03).", "Gap: 0.00 eV (0.00).", "Net moment: 0.00 μB per formula unit (0.00).", "Largest site moment: 1.22 μB (1.25).", "Magnetism: antiferromagnetic, with no net moment. Spins are parallel out to 2.65 Å, and opposed in all of the Co–Co pairs at 4.30 Å and in all at 4.74 Å. The moments within atomic spheres, whose radii are about 0.4 of each atom's shortest bond and so grow with it, are Co ±1.22 μB.", "This is the lowest state found from 18 collinear starts. On one structure close to the final one, rougher runs with fewer k-points give the states these energies in meV per Co, by the share of Co–Co pairs that are opposed: this order (none at 2.65 Å, all at 4.30 Å, all at 4.74 Å and none at 5.30 Å), −60; none at 2.65 Å, all at 4.30 Å, none at 4.74 Å and none at 5.30 Å, −55; all at 2.65 Å, all at 4.30 Å, all at 4.74 Å and none at 5.30 Å (0.9 μB on Co), −26; none at 4.30 Å and all at 5.30 Å (0.6 μB on only half of the Co), −9.3; parallel, 0. With each relaxed and with the full k-points, this state lies 32 meV per Co below the state without moments. The list leaves out further states, from −4.9 up."], "run_times": {"this_calculation": ["VASP, r²SCAN single point, 14 runs (6 atoms): from 2.2 min (48 k-points, spin-polarised, light settings) to 29 min (420 k-points) on 4 vCPUs, summing to 1.7 h.", "VASP, r²SCAN single point, 18 runs: from 2.5 min (6 atoms, 512 k-points) to 4.6 h (24 atoms, 120 k-points, spin-polarised) on 16 vCPUs, summing to 12 h.", "The learned potential PET-OMat, finite-difference Hessian to precondition DFT's relaxation, 11 runs: from 7 s (6 atoms) to 15 s (24 atoms) on 4 vCPUs, summing to 2.1 min.", "VASP, r²SCAN relaxation, 8 runs (spin-polarised): from 5.7 min (6 atoms, 192 k-points, 2 steps) to 1.7 h (12 atoms, 96 k-points, 3 steps) on 16 vCPUs, summing to 5.3 h.", "VASP, r²SCAN relaxation, 5 runs (spin-polarised): from 39 min (12 atoms, 256 k-points, 4 steps) to 4.6 h (24 atoms, 48 k-points, 7 steps) on 32 vCPUs, summing to 14 h.", "VASP, r²SCAN single point with band energies, 2 runs (12 atoms, 256 k-points, bands at 117 k-points, spin-polarised): 52 to 60 min each on 16 vCPUs (AMD EPYC).", "Together these used 768 vCPU-hours."]}}], "notes_on_the_results": {"notes": ["By their coarse meshes of k-points, the list's energies can be several meV off.", "Spins are parallel out to 2.65 Å, and opposed in all of the Co–Co pairs at 4.31 Å and in half at 4.73 Å. The spins form (011) layers 2.0 Å apart, two up and two down.", "This is the lowest state found from 19 collinear starts. The list's distances and energies, per Co, are from rougher runs with fewer k-points, on one structure close to the final one. With the two compared states relaxed and with the full k-points, this state lies 39 meV per Co below the state without moments. The list leaves out further states, from −22 up.", "In its magnetic order, a distortion shifts atoms by up to 0.02 Å, which is averaged out in the structure that is given."]}}